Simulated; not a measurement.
{"formula": "Ge2IrTe2Se2", "space_group": "C2/m", "property": "orbital make-up of the electronic states", "method": {"name": "r²SCAN+rVV10, with Löwdin's projections of the states", "program": "our DFT code", "known_error": "In our tests on 61 crystals, our DFT code and VASP agreed within 0.05 eV on a centre and 1 point on a share nine times in ten, but another choice of orbitals often changes a share by 10 to 60% of itself, and typically moves a centre by 0.1 eV, or by 0.3 for an early metal's d and 0.7 for a metal's p."}, "notes": ["Our DFT code projects the states on free atoms' orbitals, made orthogonal by Löwdin's method, and our own script averages over energy, so counts and shares are approximate.", "A shell's centre is the mean energy of the middle 80% of its filled states, over all its element's atoms, and its marks are the means around their 10% and 90% points. Its count includes its share of the bonds, so a formally empty shell has one too.", "Energies are from the Fermi level, and states are counted down to −12 eV, or −17 for Ge 4s, Ge 4p, Te 5s, Te 5p and Se 4p. A shell may have gaps between its marks, so its centre is a mean and needn't be a level. Weight in a distant band can pull a mark far out, and the centre too.", "Densities of states are of both spins, and are converged to about 5%, except beside narrow peaks and in dips. Those at the Fermi level are averaged over about 0.1 eV, so beside a steep edge they take in its tail.", "The rest of the states lies in shells that aren't named, such as most elements' outer s, or in no orbital, as between the atoms. Most metals' empty p shells aren't projected on, so their neighbours' counts and shares take in part of that weight.", "These states are calculated without spin–orbit coupling, which would split Ir 5d, Se 4p and Te 5p."], "structure": {"cell": {"a": 11.405, "b": 3.82, "c": 8.649, "beta": 116.01}, "sites": [["Ge", "4i", 0.2342, 0, 0.1939], ["Ir", "2a", 0, 0, 0], ["Te", "4i", 0.4676, 0, 0.1879], ["Se", "4i", 0.1863, 0, 0.6056]], "relaxed_in": "r²SCAN+rVV10", "starting_structure": "a calculated one from the Alexandria database"}, "values": {"filled_shells": {"Ge 4s": {"electrons_per_atom": 1.5, "centre_eV": -8.46, "lower_mark_eV": -13.3, "upper_mark_eV": -3.2}, "Ge 4p": {"electrons_per_atom": 2.4, "centre_eV": null, "lower_mark_eV": null, "upper_mark_eV": -1.2}, "Ir 5d": {"electrons_per_atom": 8.1, "centre_eV": -2.93, "lower_mark_eV": -5.3, "upper_mark_eV": -1.0}, "Te 5s": {"electrons_per_atom": 1.8, "centre_eV": -11.28, "lower_mark_eV": -12.5, "upper_mark_eV": -5.4}, "Te 5p": {"electrons_per_atom": 4.0, "centre_eV": -3.1, "lower_mark_eV": -6.1, "upper_mark_eV": -0.6}, "Se 4p": {"electrons_per_atom": 4.3, "centre_eV": -2.68, "lower_mark_eV": -6.3, "upper_mark_eV": -0.7}}, "states_at_the_fermi_level_per_eV_per_atom": 0.34, "mean_states_per_eV_per_atom_in_ranges_from_the_fermi_level": {"−1.5 to 0 eV": 0.65, "−0.3 to 0 eV": 0.4, "0 to 0.3 eV": 0.35, "0 to 1.5 eV": 0.12}, "shares_at_the_fermi_level_percent": {"Se 4p": 38, "Te 5p": 33, "Ir 5d": 13, "Ge 4p": 8, "Ge 4s": 4, "Te 5s": 1, "the rest": 4}, "states_at_the_fermi_level_per_eV_per_atom_of_its_element": {"Ge 4s": 0.044, "Ge 4p": 0.089, "Ir 5d": 0.32, "Te 5s": 0.012, "Te 5p": 0.39, "Se 4p": 0.45}}, "ground_state": {"method": "r²SCAN+rVV10", "program": "our DFT code", "energy_above_hull_meV_per_atom": 99, "magnetic_order": "none"}, "repeats": [{"of": "the analysis of the shells", "report": ["Where the record gives no value, any figure that this repeat has for it isn't a value either.", "Our own script projected VASP's r²SCAN+rVV10 states of our DFT code's structure on free atoms' orbitals, made orthogonal by Löwdin's method, so counts and shares are approximate.", "Filled states per atom, of the shells that this analysis covers, with their centre, and in brackets their mean energies around the 10% and the 90% mark: Ge 4s, 1.5 electrons at −8.43 eV (−13.30 to −3.10); Ge 4p, 2.4 electrons at −4.30 eV (−11.85 to −1.17); Ir 5d, 8.1 electrons at −2.93 eV (−5.28 to −0.98); Te 5s, 1.8 electrons at −11.30 eV (−12.55 to −5.40); Te 5p, 3.9 electrons at −3.10 eV (−6.16 to −0.56); Se 4p, 4.3 electrons at −2.70 eV (−6.31 to −0.73).", "Energies are from the Fermi level, and states are counted down to −12 eV, or −17 for Ge 4s, Ge 4p, Te 5s, Te 5p and Se 4p. A shell may have gaps between its marks, and a little weight in a distant band can pull either one far out."]}, {"of": "the analysis of the Fermi level", "report": ["Where the record gives no value, any figure that this repeat has for it isn't a value either.", "Our own script projected VASP's r²SCAN+rVV10 states of our DFT code's structure on free atoms' orbitals, made orthogonal by Löwdin's method, so counts and shares are approximate.", "States at the Fermi level, per eV and per atom of each element: Ge 4s 0.047, Ge 4p 0.092, Ir 5d 0.325, Te 5s 0.013, Te 5p 0.399 and Se 4p 0.463. So the states there are 4% Ge 4s, 8% Ge 4p, 13% Ir 5d, 1% Te 5s, 33% Te 5p, 38% Se 4p and 4% in other orbitals.", "All the states, of both spins, per eV and atom: 0.348 at the Fermi level. Below it they average 0.401 over 0.3 eV and 0.649 over 1.5 eV, and above it 0.357 and 0.118.", "Within 1.5 eV of the Fermi level, and averaged over about 0.1 eV, that density is highest (0.91) at the lower end of that range. Unaveraged, it is under 0.002, as in a gap or a very light band, from about +0.65 to +1.05 eV."]}], "notes_on_the_results": {"notes": ["Part of Ge 4p lies far down, among the s bands, which pull its lower mark down to −11.9 eV, and can pull its centre too, which comes out at −4.32 eV, so neither is given as a value.", "Within 1.5 eV of the Fermi level the density of states, per eV and atom and averaged over about 0.1 eV, is highest (0.92) at the lower end of that range. Unaveraged, it is under 0.002, as in a gap or a very light band, from about +0.67 to +1.07 eV."]}, "run_times": {"this_property": ["Our DFT code, r²SCAN+rVV10 single point with density of states (7 atoms, 10×10×10 k-mesh, 19×19×19 k-mesh for the density of states): 69 s on 16 vCPUs (AMD EPYC)."]}}